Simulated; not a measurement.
{"formula": "SmPd2Al3", "space_group": "P6/mmm", "property": "relaxed structure and ground state", "method": {"name": "vdW-DF3-opt2", "program": "VASP 6.6.1", "in_general": "The crystal is relaxed with density functional theory in VASP, a plane-wave PAW code, using vdW-DF3-opt2, a nonlocal van der Waals functional, with spin. DFT starts from a learned potential's guess (PET-MAD or PET-OMat) where that lies near the starting structure, and from the starting structure too where the guess goes far. A few collinear magnetic orders are tried wherever a moment survives, and the relaxation keeps the starting symmetry unless such an order lowers it. All this is at 0 K, for perfectly ordered crystals, without zero-point energy, spin–orbit coupling or a Hubbard U. VASP gives the energies, forces and stresses, and our own optimiser moves the atoms and the cell, with the stress corrected for the finite cutoff.", "caveats": ["Holding 4f in the core can leave false steps in formation energy against La and Lu, which keep it in the valence. We haven't measured them in vdW-DF3-opt2. A frozen 4f shell overstates the lanthanides' contraction. In our r²SCAN tests against measured cells, insulators' volumes were typically 2% too large with Pr or Nd and 1 to 2% too small with Dy to Tm, against 0.5% too large with Y, La or Lu.", "Our PAW files hold the 4f electrons of Sm in the core, as those of a trivalent ion, so its 4f moments and levels are left out unless a method treats that shell by name."]}, "notes": ["Sm is calculated as trivalent, with its 4f electrons held in the core, so their moment and levels are left out.", "Holding 4f in the core can leave false steps in formation energy against La and Lu, which keep it in the valence. We haven't measured them in vdW-DF3-opt2. A frozen 4f shell overstates the lanthanides' contraction. In our r²SCAN tests against measured cells, insulators' volumes were typically 2% too large with Pr or Nd and 1 to 2% too small with Dy to Tm, against 0.5% too large with Y, La or Lu."], "structure": {"cell": {"a": 5.401, "c": 4.215}, "sites": [["Sm", "1a", 0, 0, 0], ["Pd", "2c", "1/3", "2/3", 0], ["Al", "3g", 0.5, 0, 0.5]], "relaxed_in": "vdW-DF3-opt2", "starting_structure": "a measured one from the Crystallography Open Database", "before_relaxation": {"space_group": "P6/mmm", "cell": {"a": 5.413, "c": 4.2}, "sites": [["Sm", "1a", 0, 0, 0], ["Pd", "2c", "1/3", "2/3", 0], ["Al", "3g", 0.5, 0, 0.5]]}}, "values": {"volume_Å3_per_atom": 17.75, "density_g_per_cm3": 6.93, "formation_energy_eV_per_atom": -0.859, "band_gap_eV": 0.0, "magnetic_order_without_4f_moments": "none"}, "measured": ["Measured at an unlisted temperature: a = 5.413 Å and c = 4.200 Å (Physik (Berlin) 186, 661, 1993; COD 1522065). The relaxed volume is 0.1% smaller."], "notes_on_the_results": {"notes": ["Relaxed SmPd₂Al₃: space group P6/mmm, 6 atoms in the primitive cell, 17.75 Å³ per atom, 6.93 g/cm³", "Neighbours: Sm has 6 Pd at 3.12 Å and 12 Al at 3.43 Å. Pd has 6 Al at 2.62 Å, 3 Sm at 3.12 Å and 3 Pd at 3.12 Å. Al has 4 Pd at 2.62 Å, 4 Al at 2.70 Å and 4 Sm at 3.43 Å [icosahedron].", "Formation energy: −0.859 eV per atom, from rhombohedral Sm (space group R-3m), fcc Pd (space group Fm-3m, ferromagnetic in vdW-DF3-opt2, unlike the real metal) and fcc Al (space group Fm-3m).", "Magnetism: no moments. No lower state came from starting with parallel spins. Sm's 4f moment is left out, since its 4f electrons are held in the core.", "Band gap (vdW-DF3-opt2): none, so it is a metal. The density of states at the Fermi level, averaged over about 0.1 eV, is 0.44 per eV per atom."]}, "run_times": {"this_calculation": ["The learned potential PET-OMat, first guess at the structure, which DFT may not use (6 atoms): 8 s on 4 vCPUs (AMD EPYC).", "VASP, vdW-DF3-opt2 single point, 4 runs (6 atoms): from 29 s (288 k-points, light settings) to 45 s (288 k-points, spin-polarised, light settings) on 16 vCPUs, summing to 2.5 min.", "The learned potential PET-OMat, finite-difference Hessian to precondition DFT's relaxation, 2 runs (6 atoms): 9 s each on 4 vCPUs (AMD EPYC).", "VASP, vdW-DF3-opt2 relaxation, 2 runs (6 atoms, 3 steps): 85 s (252 k-points) and 2.1 min (640 k-points) on 16 vCPUs (AMD EPYC).", "VASP, vdW-DF3-opt2 single point with band energies (6 atoms, 640 k-points, bands at 116 k-points): 48 s on 16 vCPUs (AMD EPYC).", "Together these used 1.8 vCPU-hours."]}}